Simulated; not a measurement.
{"formula": "La2NiPt4Sn3", "space_group": "P-4m2", "property": "Mössbauer parameters", "of": {"nucleus": "119Sn"}, "method": {"name": "r²SCAN", "program": "dft", "known_error": "In our tests its isomer shifts missed 27 measured ones by 0.12 mm/s on average, and its splittings were typically a quarter off, and too large for tin(II)."}, "notes": ["The parameters are for atoms at rest. Velocities are for the γ ray of 23.87 keV. The splitting has the sign of eQVzz, for the excited level's tabulated quadrupole moment Q of −132 mb (Stone, IAEA, INDC(NDS)-0833, 2021). A site's number counts its element's sites in the structure's order.", "The hyperfine field rests on the calculated magnetic order, leaves out its orbital and dipolar parts, and isn't given as a value. At Sb in Pd₂MnSb it was 15% too large (Phys. Rev. C 13, OSTI 7362589).", "The isomer shift is against CaSnO₃ or SnO₂, from the density at the nucleus by a straight line that is fitted to the measured shifts of 27 sites. How well it ranks similar crystals hasn't been tested.", "Spin–orbit coupling is left out, which can move the gradients at and beside Pt and Sn. In our tests it moved some heavy elements' by next to nothing, and Bi's in Bi₂Se₃ by over half.", "The gradients are those of the magnetic state, whose order, uneven filling of the orbitals or slight distortion can give a site a gradient or an asymmetry that the structure's symmetry forbids."], "caution": "The crystal's structure or ground state is in some doubt; see the notes after the results.", "values": {"sites": {"Sn1": {"isomer_shift_mm_per_s": 1.63, "quadrupole_splitting_mm_per_s": 0.26, "Vzz_1e21_V_per_m2": -3.13, "asymmetry": 0, "Vzz_axis": "along c", "contact_hyperfine_field_T": null}, "Sn2": {"isomer_shift_mm_per_s": 1.55, "quadrupole_splitting_mm_per_s": 0.32, "Vzz_1e21_V_per_m2": -3.78, "asymmetry": 0.17, "Vzz_axis": "along c (towards a neighbouring Pt)", "contact_hyperfine_field_T": null}}, "mean_isomer_shift_mm_per_s": 1.58}, "structure": {"cell": {"a": 4.475, "c": 10.782}, "sites": [["La", "2g", 0, 0.5, 0.2358], ["Ni", "1a", 0, 0, 0], ["Pt", "1c", 0.5, 0.5, 0.5], ["Pt", "1d", 0, 0, 0.5], ["Pt", "2g", 0, 0.5, 0.8733], ["Sn", "1b", 0.5, 0.5, 0], ["Sn", "2g", 0, 0.5, 0.6322]], "relaxed_in": "r²SCAN", "starting_structure": "a calculated one from the Alexandria database"}, "ground_state": {"method": "r²SCAN", "program": "dft", "energy_above_hull_meV_per_atom": 92, "magnetic_order": "ferromagnetic", "kind_of_order_is_decided_in_this_method": false}, "notes_on_the_results": {"notes": ["At Sn1 the calculation gives a contact hyperfine field of +2.8 T, counted as positive along the crystal's net spin moment.", "At Sn2 the calculation gives a contact hyperfine field of +0.1 T, counted as positive along the crystal's net spin moment.", "By Löwdin's projections, Sn1's valence shell holds 1.39 s and 3.02 p electrons, of which the p orbital along the axis of Vzz holds 0.99 electrons, and the two across it 1.01 each on average; Sn2's valence shell holds 1.39 s and 2.88 p electrons, of which the p orbital along the axis of Vzz holds 0.95 electrons, and the two across it 0.96 each on average. These counts move charge from anions to cations, so they compare only between sites with like neighbours, and to about 0.03 electron. In our tests an imbalance of under 0.2 electron followed the gradient poorly. In a few test crystals an s electron was worth about +3.6 mm/s of shift, and a p electron −0.4.", "The remaining notes are on the crystal's structure and ground state.", "The magnetic order is undecided, since the lowest states are too close to rank with confidence. DFT often gives a metal weak moments that the real one lacks, so this one's may not be real."]}, "run_times": {"this_property": ["r²SCAN single point with electric field gradients, 2 runs (10 atoms, spin-polarised): 1.8 min (800 k-points) and 3.7 min (1,960 k-points) on 16 vCPUs (Intel Xeon).", "r²SCAN single point (10 atoms, 512 k-points, spin-polarised): 2.3 min on 16 vCPUs (Intel Xeon).", "Together these used 2.1 vCPU-hours."]}}